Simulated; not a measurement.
{"formula": "FeCo", "space_group": "Pm-3m", "property": "dilute substitutional solute", "of": {"solute": "Zr"}, "method": {"name": "r²SCAN supercell, relaxed in a fixed cell and corrected for its strain", "program": "dft", "known_error": "In pure non-magnetic metals, plain r²SCAN missed 22 measured heats of solution by 0.13 eV on average and up to 0.5, 32 changes of volume by 0.6 Å³ and up to 3.8, with transition metals' the worst, and 18 bindings with a vacancy by 0.07 eV and up to 0.2, and all three heats at saturation were 0.3 to 0.7 eV too high; no compound was checked; no magnet was checked in this functional."}, "notes": ["Those differ slightly, which adds to the error of any difference between the runs, and can by itself fail a check.", "One atom of Zr took the place of one of Fe or Co in a ferromagnetic supercell of 64 atoms that repeats every 9.8 Å, and the atoms were relaxed in the fixed cell. Each of two unlike sites was calculated.", "No site between the atoms was calculated. Each relaxation kept its starting symmetry, so a lower form with less would have been missed. Zero-point motion and the entropy of vibrations are left out.", "The remaining notes are on the crystal's structure and ground state.", "r²SCAN can give a metal moments that are too large, or that the real one lacks, and can choose the wrong order."], "values": {"replaces": "Fe", "heat_of_solution_from_its_element_eV": 0.44, "chemical_potential_of_the_replaced_atom_for_that_heat_from_its_element_eV": -0.43, "heat_of_solution_at_saturation_eV": 1.07, "change_of_volume_Å3_per_solute_atom": 9.9, "solute_moment_μB": -0.3}, "structure": {"cell": {"a": 2.838}, "sites": [["Fe", "1a", 0, 0, 0], ["Co", "1b", 0.5, 0.5, 0.5]], "relaxed_in": "r²SCAN", "starting_structure": "a measured one from the Crystallography Open Database"}, "ground_state": {"method": "r²SCAN", "program": "dft", "energy_above_hull_meV_per_atom": 0, "magnetic_order": "ferromagnetic"}, "notes_on_the_results": {"notes": ["Its heat of solution on Fe is 0.44 eV, counted from ω-Zr (space group P6/mmm, lower in r²SCAN than its usual form). That is for the growth of the host that favours the solute most, with a chemical potential, counted from the element at 0 K, of −0.43 eV for Fe, in equilibrium with solid Fe₃Co₄ from Alexandria. It would be 1.48 eV on Co, in the growth that favours each. At saturation the heat on Fe is 1.07 eV, with chemical potentials, counted from the elements at 0 K, of −0.53 eV for Zr and −0.33 eV for Fe, in equilibrium with solid ZrCo from the Materials Project. The higher that is, the less dissolves.", "Relaxing moves the nearest atoms: 8 Co by 0.08 Å outwards on average; 6 Fe by 0.04 Å outwards on average. By the cell's stress and the host's bulk modulus, each atom of Zr would swell the crystal by 9.9 Å³, or 87% of a mean atom's volume. For the fixed cell's strain, 0.06 eV has been taken off its energy there. For so large a misfit, larger cells changed the heats by up to 0.2 eV in our tests. The Zr has a moment of 0.27 μB, against the host's. It changes the crystal's net moment by −4.49 μB."]}, "run_times": {"this_property": ["Choice of a supercell: 4 s on 16 vCPUs (AMD EPYC).", "r²SCAN single point, 3 runs (2 atoms, 6,912 k-points, spin-polarised): 5 to 9 s each on 4 vCPUs (AMD EPYC), summing to 22 s.", "r²SCAN single point, 5 runs (64 atoms, spin-polarised): from 30 s (3×3×3 k-mesh) to 1.7 min (6×6×6 k-mesh) on 16 vCPUs (AMD EPYC), summing to 4.7 min.", "r²SCAN relaxation in a fixed cell, 4 runs (64 atoms, 3×3×3 k-mesh, spin-polarised): from 32 s (4 steps) to 52 s (5 steps) on 16 vCPUs (AMD EPYC), summing to 2.7 min.", "r²SCAN single point (64 atoms, 3×3×3 k-mesh, spin-polarised): 67 s on 16 vCPUs (AMD EPYC).", "Together these used 2.3 vCPU-hours.", "Its runs, timed or not, include those on the perfect crystal, but not any shared ones behind its elements' energies and its competing phases."]}}